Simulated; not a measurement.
{"fragment": "SiH2Cl2", "formula": "SiH2Cl2", "covered_by": "Si*, 14 in the cell, or 13.4 a nm²", "face": "δ-Ni₂Si(100)", "about": "Part of a network of reactions for the thermal atomic layer deposition of Ni2Si on itself. The slab was cut from the crystal at rev-vdW-DF2's lattice (a = 5.016, b = 3.715, c = 7.040 Å), and is 6.9 Å thick, with its lowest 44% of atoms held and Ni outermost. In rev-vdW-DF2 it had the lowest surface energy, by only 1 to 3%, of 57 endings of 9 low-index faces that aren't polar, each in its smallest cell, at chemical potentials midway between those of the film's equilibria with its two neighbouring solids. In rev-vdW-DF2's tests of this slab with Cl, CO and an adatom, a finer k-mesh than the energies' moved an energy of adsorption by up to 0.007 eV (0.5%), a wider cell (where the site was the same) by 0.009 eV (0.7%), and more held layers by 0.07 eV (5.0%), where the percentages are of those energies' mean size. The film is taken to be this form of the crystal, though it may grow in another, or be amorphous.", "method": "Plane-wave PAW DFT in our DFT code. rev-vdW-DF2 made the structures and vibrations, from starts that learned potentials proposed, and r²SCAN+rVV10, optB88-vdW and RPBE are single points on those structures. optB88-vdW is close kin to rev-vdW-DF2, so their agreement shows little. RPBE has no dispersion, so it binds large fragments too weakly, to the slab and to each other. A star marks what is adsorbed. Energies are electronic, with no zero-point energy unless they say so. PET-MAD ran with D3 dispersion. The slab is Ni48Si24, with its lowest 32 atoms held, in a cell of 1.05 nm² by 27.5 Å, with a dipole correction. Its k-mesh is 2×2 shifted for structures and 3×3 for energies, which are extrapolated from a Gaussian smearing of 0.2 eV. Each energy had a search for lower electronic states. rev-vdW-DF2's also tested for a magnet, and the other methods have spin only where it found one. In a bond or a structure the slab's atoms are marked (s) and the layer's (l), and z is from the slab's highest atom under the layer alone. Atoms count as bonded within 1.22 times the sum of their covalent radii plus 0.1 Å, and hollows of different stacking aren't told apart. Wavenumbers are with the slab held still, so by the reduced mass the stretch of a bond to one of its atoms is too low, by up to about half where that atom is much the lighter. The layer is held still too, so the stretch of a heavy atom's bond to one of its light atoms can be several times too low. The layer serves as the surface. Its atoms stay near their places in the lowest arrangement found in which all touch the slab, and none of the slab's moves by over about 1.8 Å. Each energy is taken against that layer alone. Whatever the equation names is added to the whole layer. Whether such a layer would form, or last at a process's temperature, isn't tested here.", "the_layer_alone_in_rev-vdW-DF2": {"copies_by_their_bonds": {"Si to 2 Ni": 4, "Si to 3 Ni and 2 Si": 4, "Si to 2 Ni and 1 Si": 2, "Si to 3 Ni and 1 Si": 2, "Si to 1 Ni": 2}, "contacts_of_bonding_length_between_copies": {"Si–Si": 18}}, "known_errors": ["Against 9 binding energies of H, O and small molecules on Ru, Rh and Ir, derived from measurements, the mean absolute error was 0.33 eV (29% of the mean size) in rev-vdW-DF2, 0.49 (43%) in r²SCAN+rVV10, 0.33 (29%) in optB88-vdW and 0.29 (25%) in RPBE. In rev-vdW-DF2, all of them were too strong. RPBE's error is mostly that of NH₃ and two alkanes, which it binds too weakly or not at all. In rev-vdW-DF2, 7 differences between them of over 0.2 eV (0.61 on average) were 25% off, and 100% had the right sign. So rev-vdW-DF2 missed our pass mark (0.2 eV and 25%, with differences under 50% off and 85% right in sign). Trends between faces are barely tested. No measured case had a halogen, a precursor or a large ligand, or was on Mo or a compound.", "That check is of clean faces. Among spectators only two values were checked, water's binding among O on Ru and CO's barrier to burning among O on Rh (with 0.44 of a layer, against the measured 0.5), and the mean absolute error was 0.18 eV (20% of the mean size) in rev-vdW-DF2, 0.33 (37%) in r²SCAN+rVV10, 0.18 (21%) in optB88-vdW and 0.27 (30%) in RPBE. These are too few for a pass.", "A lower arrangement may exist. A fragment that is no step's reactant has seldom had such a start.", "Of 161 random states and tops on covered faces, a search twice as long from another seed found one lower by over 0.1 eV for 29 (18%), by 1.12 eV at most, and only a higher one for 25. It found one for 1 of the 2 that had none.", "In 14 random cases with no spin in the narrower cells, VASP's r²SCAN+rVV10 gave the saddles' heights over their two ends within 0.008 eV of this program's on average (1.0% of their mean size), and 0.04 eV at worst."], "search": "The learned potential PET-MAD relaxed 112 starts, and then 64 changes to the lowest. The starts brought the free molecule down onto the layer, so a lower form may lie behind a barrier. Another learned potential relaxed the lowest again, with more starts. DFT relaxed 5 of the proposed structures.", "reaction": "SiH2Cl2(g) → SiH2Cl2*", "its_energy_eV": {"covered": {"rev-vdW-DF2": -0.43, "r²SCAN+rVV10": -0.43, "optB88-vdW": -0.51, "RPBE": 0.25, "range": "0.76 eV, 188% of their mean size (0.08 eV without RPBE)", "signs": "differ, but only by RPBE's"}, "clean": {"rev-vdW-DF2": -1.85, "r²SCAN+rVV10": -2.15, "optB88-vdW": -1.72, "RPBE": -1.02}}, "rise_from_the_clean_face_eV": {"rev-vdW-DF2": 1.41, "r²SCAN+rVV10": 1.72, "optB88-vdW": 1.21, "RPBE": 1.27, "range": "0.51 eV, 36% of their mean size (0.51 eV without RPBE)", "signs": "agree"}, "in_rev-vdW-DF2": {"bonded": "no bond to the slab", "bonded_on_the_clean_face": "Si to 2 Ni; H to 1 Ni (×2)", "bonds_to_the_slab_Å": "none, and the nearest contact is 3.02 Å", "own_bonds_Å": {"Cl1–Si2": 2.06, "Si2–H3": 1.48, "Si2–H4": 1.49, "Si2–Cl5": 2.06}, "bader_charge_e": -0.05, "bader_charges_e": {"Cl1": -0.75, "Si2": 2.74, "H3": -0.63, "H4": -0.66, "Cl5": -0.75}, "work_function_eV": {"the_layer_alone": 4.92, "with_it": 4.95}, "wavenumbers_cm-1": "19 27 28 40 49 88 177 493 550 570 680 813 894 2162 2210", "structure_Å": "Cl1 0.00 0.00 4.82; Si2 -1.45 -1.32 4.20; H3 -1.28 -2.61 4.91; H4 -1.33 -1.44 2.73; Cl5 -3.32 -0.56 4.64"}, "notes": ["SiH2Cl2* is bound differently on the clean face (Si to 2 Ni; H to 1 Ni (×2)), so the two faces' values are of unlike states."], "doubts": ["Some of these results are doubtful; see the notes after them."], "notes_on_the_results": {"doubts": ["On PET-MAD 42 of 112 starts of SiH2Cl2* on the clean face broke up, so it may split as it lands. Its state is only the lowest that stayed whole."]}, "run_times": ["a search for a fragment's layers with the learned potential PET-MAD (97 atoms): 3,870 s on 16 vCPUs (AMD EPYC).", "anneals by molecular dynamics, and relaxations with a learned potential, and not DFT (86 atoms): 100 s on one shared H100.", "relaxations with a learned potential, and not DFT, 2 runs (86 to 91 atoms): 1 to 13 s each on one shared H100.", "rev-vdW-DF2 relaxation of a slab in our DFT code, 9 runs (86 to 91 atoms): 56 to 370 s each on 16 vCPUs (AMD EPYC, Intel Xeon).", "rev-vdW-DF2 single point on a slab in our DFT code, with a search for lower electronic states, 4 runs (86 to 91 atoms): 29 to 692 s each on 16 vCPUs (AMD EPYC, Intel Xeon).", "a search for a fragment's poses with the learned potential PET-MAD (91 atoms): 782 s on 16 vCPUs (Intel Xeon).", "r²SCAN+rVV10 single point on a slab in our DFT code, with a search for lower electronic states, 2 runs (86 to 91 atoms): 204 to 289 s each on 16 vCPUs (AMD EPYC).", "optB88-vdW single point on a slab in our DFT code, with a search for lower electronic states, 2 runs (86 to 91 atoms): 51 to 109 s each on 16 vCPUs (AMD EPYC, Intel Xeon).", "RPBE single point on a slab in our DFT code, with a search for lower electronic states, 2 runs (86 to 91 atoms): 48 to 68 s each on 16 vCPUs (AMD EPYC, Intel Xeon).", "rev-vdW-DF2 force constants of an adsorbate by finite differences in our DFT code (91 atoms): 672 s on 16 vCPUs (AMD EPYC)."]}